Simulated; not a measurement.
{"formula": "CdMoO2(PO4)", "space_group": "P2_1/c", "property": "orbital make-up of the electronic states", "method": {"name": "r²SCAN+U (U = 2.7 eV on Mo), with Löwdin's projections of the states", "program": "our DFT code", "known_error": "In our tests on eleven compounds of Cr to Ni, VASP's U, which acts on other orbitals than our DFT code's, gave the d states 1 to 9 points more of the valence edge, in one made the lowest empty state another band's, and moved the d states' centre up by up to 0.4 eV and the anion's p down by up to 0.6 in the five where those were compared, while another choice of orbitals often changes a share by 10 to 60% of itself."}, "notes": ["Our DFT code projects the states on free atoms' orbitals, made orthogonal by Löwdin's method, and our own script averages over energy, so counts and shares are approximate.", "A shell's centre is the mean energy of the middle 80% of its filled states, over all its element's atoms, and its marks are the means around their 10% and 90% points. Its count includes its share of the bonds, so a formally empty shell has one too.", "What a shell has below the lowest energy that is counted, as in the 2s bands of N, O and F, is left out, so its count can be short.", "In our tests against measurement (in arXiv:1505.05245 and arXiv:2007.11150), r²SCAN put the d states of Zn and Cd 1.6 to 3.2 eV too high.", "Energies are from the valence-band top, and states are counted down to −12 eV, or −17 for Cd 4d. A shell may have gaps between its marks, so its centre is a mean and needn't be a level. Weight in a distant band can pull a mark far out, and the centre too.", "The U lowers the filled states of the shell that it acts on and raises the empty ones, so these figures depend on its size.", "The shares of the highest filled and the lowest empty state are means over any states that are degenerate with them. Those within 0.3 eV can differ, since a flatter band nearby can outweigh that state.", "The rest of the states lies in shells that aren't named, such as most elements' outer s, or in no orbital, as between the atoms. Most metals' empty p shells aren't projected on, so their neighbours' counts and shares take in part of that weight.", "The remaining notes are on the crystal's structure and ground state.", "The gap in r²SCAN+U may be too narrow, but a U on Mo or W can also open a gap in a crystal that is really a metal.", "r²SCAN+U can choose the wrong magnetic order, or give one to a crystal that really has none.", "A U can give moments to a compound with one d electron that really has none, as it does the metal SrVO₃, and VO₂, whose ions really pair."], "caution": "The crystal's structure or ground state is in some doubt; see the notes after the results.", "values": {"filled_shells": {"Cd 4d": {"electrons_per_atom": 9.9, "centre_eV": -6.9, "lower_mark_eV": -7.6, "upper_mark_eV": -5.0}, "Mo 4d": {"electrons_per_atom": 3.5, "centre_eV": -4.1, "lower_mark_eV": -6.9, "upper_mark_eV": -0.4}, "P 3p": {"electrons_per_atom": 1.0, "centre_eV": -5.88, "lower_mark_eV": -7.5, "upper_mark_eV": -3.1}, "O 2p": {"electrons_per_atom": 5.0, "centre_eV": -3.53, "lower_mark_eV": -7.0, "upper_mark_eV": -1.4}}, "shares_within_0.3_eV_of_the_valence_band_top_percent": {"Mo 4d": 52, "O 2p": 42, "Cd 4d": 1, "the rest": 5}, "shares_within_0.3_eV_of_the_conduction_band_bottom_percent": {"Mo 4d": 60, "O 2p": 31, "P 3p": 1, "the rest": 7}, "shares_of_the_highest_filled_state_percent": {"O 2p": 49, "Mo 4d": 43, "Cd 4d": 2, "the rest": 5}, "shares_of_the_lowest_empty_state_percent": {"Mo 4d": 62, "O 2p": 31, "P 3p": 1, "the rest": 6}}, "structure": {"cell": {"a": 4.907, "b": 8.565, "c": 11.643, "beta": 108.97}, "sites": [["Cd", "4e", 0.1751, 0.1711, 0.0771], ["Mo", "4e", 0.4929, 0.0921, 0.3877], ["P", "4e", 0.1827, 0.056, 0.7906], ["O", "4e", 0.0894, 0.5167, 0.8123], ["O", "4e", 0.1594, 0.0169, 0.9152], ["O", "4e", 0.2233, 0.717, 0.0621], ["O", "4e", 0.2392, 0.2315, 0.7761], ["O", "4e", 0.3732, 0.1081, 0.5359], ["O", "4e", 0.4447, 0.5378, 0.2771]], "relaxed_in": "r²SCAN+U (U = 2.7 eV on Mo)", "starting_structure": "a calculated one from the Materials Project"}, "ground_state": {"method": "r²SCAN+U", "program": "our DFT code", "energy_above_hull_meV_per_atom": 0, "magnetic_order": "antiferromagnetic"}, "notes_on_the_results": {"notes": ["The remaining notes are on the crystal's structure and ground state.", "The electrons with a U may settle in several states, and this is the lowest that a search found in this cell.", "A U works against bonds between atoms of Mo or W, and favours moments in their place. In this crystal, atoms of Mo or W have moments, and their polyhedra share edges or faces. Not all such neighbours really bond. But if these do, their moments, their couplings and the gap may be false, and a form with shorter bonds may be more stable. An oxide may also seem much more stable than it is: of 36 with such moments, the U lowered the energy above the hull in 28, and by over 100 meV per atom in 11."]}, "run_times": {"this_property": ["Our DFT code, r²SCAN+U single point with density of states (36 atoms, 45 k-points, 420-point k-mesh for the density of states, spin-polarised): 4.6 min on 16 vCPUs (AMD EPYC)."]}}